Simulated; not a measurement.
{"series": "Al0.67Sc0.33N with n anion vacancies and n cation vacancies, in a cell of 48 formula units, stress-free", "what_changes": "the number n", "about": "These values are gathered from the members' own records, and the series may have further members that aren't given here. A pair of members is compared in the methods that have both. The methods disagree on it if two put it in opposite orders, each by more than any stated margin, and it's otherwise too close to tell if one is within that margin. Signs are counted likewise. A percentage is null where the mean size is within the margin. Agreement between methods doesn't show that they're right.", "quantities": [{"quantity": "the rock salt phase's energy over the wurtzite phase's, in meV per formula unit", "methods_and_checks": ["DFT, from structures that the learned potential PET-MAD proposed. Each semilocal functional has its own relaxations, and any other method is a single point on those of r²SCAN+rVV10. Rock salt's cations are always quasi-random. The nearest checks against measurements follow, for r²SCAN+rVV10. The dopant's share past which rock salt is lower than wurtzite, against where it first appears in films: 33% off on 4 values (mark 25%). This missed our marks. It's 49% against 35 to 40% in AlScN, 37% against 58% in ZnMgO, and 19% against 30% in AlCrN."], "members": [{"member": "n = 0 (Al32Sc16N48)", "r²SCAN+rVV10": 101.9, "r²SCAN": 147.4, "PBEsol": 26.4, "LDA": 3.3, "HSE06": 109.0}, {"member": "n = 1 (Al31Sc16N47)", "r²SCAN+rVV10": 60.8, "r²SCAN": 103.9, "PBEsol": -6.7, "LDA": -30.0, "HSE06": 70.8}, {"member": "n = 2 (Al30Sc16N46)", "note": "The wurtzite phase isn't kept in r²SCAN, PBEsol and LDA.", "r²SCAN+rVV10": 44.3, "HSE06": 53.3}], "agreement": {"margin": 2.0, "all methods": {"on_each_member's_sign": {"agree": 2, "disagree": 1}, "on_each_pair's_order": {"agree": 3, "disagree": 0}}, "HSE06 against r²SCAN+rVV10": {"on_each_member's_sign": {"agree": 3, "disagree": 0}, "on_each_pair's_order": {"agree": 3, "disagree": 0}, "mean_difference": 8.7, "mean_absolute_difference_as_percent_of_the_mean_size": 12.6, "mean_absolute_difference_in_changes_between_members_as_percent_of_their_mean_size": 5.0}, "r²SCAN against r²SCAN+rVV10": {"on_each_member's_sign": {"agree": 2, "disagree": 0}, "on_each_pair's_order": {"agree": 1, "disagree": 0}, "mean_difference": 44.3, "mean_absolute_difference_as_percent_of_the_mean_size": 54.5, "mean_absolute_difference_in_changes_between_members_as_percent_of_their_mean_size": 5.8}, "PBEsol against r²SCAN+rVV10": {"on_each_member's_sign": {"agree": 1, "disagree": 1}, "on_each_pair's_order": {"agree": 1, "disagree": 0}, "mean_difference": -71.5, "mean_absolute_difference_as_percent_of_the_mean_size": 87.9, "mean_absolute_difference_in_changes_between_members_as_percent_of_their_mean_size": 19.5}, "LDA against r²SCAN+rVV10": {"on_each_member's_sign": {"agree": 1, "disagree": 1}, "on_each_pair's_order": {"agree": 1, "disagree": 0}, "mean_difference": -94.7, "mean_absolute_difference_as_percent_of_the_mean_size": 116.4, "mean_absolute_difference_in_changes_between_members_as_percent_of_their_mean_size": 19.0}}}, {"quantity": "the wurtzite phase's gap, in eV", "methods_and_checks": ["DFT, from structures that the learned potential PET-MAD proposed. Each semilocal functional has its own relaxations, and any other method is a single point on those of r²SCAN+rVV10. The gap counts a defect's level. The nearest checks against measurements follow. The HSE06 gap, against AlScN, AlBN, AlYN and ZnMgO films: 12% off on 13 values (mark 10%); the changes are 39% off; 7 of 8 go the right way. This missed our marks."], "members": [{"member": "n = 0 (Al32Sc16N48)", "r²SCAN+rVV10": 3.7, "r²SCAN": 3.75, "PBEsol": 3.19, "LDA": 3.14, "HSE06": 4.58}, {"member": "n = 1 (Al31Sc16N47)", "r²SCAN+rVV10": 1.64, "r²SCAN": 1.7, "PBEsol": 1.42, "LDA": 1.4, "HSE06": 2.37}, {"member": "n = 2 (Al30Sc16N46)", "note": "The wurtzite phase isn't kept in r²SCAN, PBEsol and LDA.", "r²SCAN+rVV10": 1.98, "HSE06": 2.76}], "agreement": {"margin": 0.03, "all methods": {"on_each_member's_sign": {"agree": 3, "disagree": 0}, "on_each_pair's_order": {"agree": 3, "disagree": 0}}, "HSE06 against r²SCAN+rVV10": {"on_each_member's_sign": {"agree": 3, "disagree": 0}, "on_each_pair's_order": {"agree": 3, "disagree": 0}, "mean_difference": 0.797, "mean_absolute_difference_as_percent_of_the_mean_size": 32.7, "mean_absolute_difference_in_changes_between_members_as_percent_of_their_mean_size": 7.3}, "r²SCAN against r²SCAN+rVV10": {"on_each_member's_sign": {"agree": 2, "disagree": 0}, "on_each_pair's_order": {"agree": 1, "disagree": 0}, "mean_difference": 0.055, "mean_absolute_difference_as_percent_of_the_mean_size": 2.1, "mean_absolute_difference_in_changes_between_members_as_percent_of_their_mean_size": 0.5}, "PBEsol against r²SCAN+rVV10": {"on_each_member's_sign": {"agree": 2, "disagree": 0}, "on_each_pair's_order": {"agree": 1, "disagree": 0}, "mean_difference": -0.365, "mean_absolute_difference_as_percent_of_the_mean_size": 13.7, "mean_absolute_difference_in_changes_between_members_as_percent_of_their_mean_size": 14.1}, "LDA against r²SCAN+rVV10": {"on_each_member's_sign": {"agree": 2, "disagree": 0}, "on_each_pair's_order": {"agree": 1, "disagree": 0}, "mean_difference": -0.4, "mean_absolute_difference_as_percent_of_the_mean_size": 15.0, "mean_absolute_difference_in_changes_between_members_as_percent_of_their_mean_size": 15.5}}}, {"quantity": "the barrier to uniform reversal by the layered hexagonal structure, in meV per formula unit", "methods_and_checks": ["DFT, from structures that the learned potential PET-MAD proposed. Each semilocal functional has its own relaxations, and any other method is a single point on those of r²SCAN+rVV10. A barrier is its top over the starting state, so it leaves out the larger climb from any lower structure on the way. Barriers have no measured values. The nearest checks against measurements follow, for r²SCAN+rVV10. The steepest slope of a uniform reversal's energy against its polarisation, in stress-free cells, against alloy films' coercive fields: 4.0 times as large on 9 values (mark 50%). This missed our marks. In clamped AlScN it's 6 times. Films switch by nuclei and moving walls. That slope's relative changes, against those of coercive fields: the changes are 39% off; 12 of 14 go the right way. This met our marks."], "members": [{"member": "n = 0 (Al32Sc16N48)", "r²SCAN+rVV10": 81.8, "r²SCAN": 91.2, "PBEsol": 52.7, "LDA": 46.0, "HSE06": 80.3}, {"member": "n = 1 (Al31Sc16N47)", "r²SCAN+rVV10": 55.3, "r²SCAN": 64.1, "PBEsol": 31.0, "LDA": 24.9, "HSE06": 55.3}, {"member": "n = 2 (Al30Sc16N46)", "note": "No value, as the reversed state had 2 of its 24 columns turn back."}], "agreement": {"margin": 2.0, "all methods": {"on_each_member's_sign": {"agree": 2, "disagree": 0}, "on_each_pair's_order": {"agree": 1, "disagree": 0}}, "r²SCAN against r²SCAN+rVV10": {"on_each_member's_sign": {"agree": 2, "disagree": 0}, "on_each_pair's_order": {"agree": 1, "disagree": 0}, "mean_difference": 9.1, "mean_absolute_difference_as_percent_of_the_mean_size": 13.3, "mean_absolute_difference_in_changes_between_members_as_percent_of_their_mean_size": 2.3}, "PBEsol against r²SCAN+rVV10": {"on_each_member's_sign": {"agree": 2, "disagree": 0}, "on_each_pair's_order": {"agree": 1, "disagree": 0}, "mean_difference": -26.7, "mean_absolute_difference_as_percent_of_the_mean_size": 38.9, "mean_absolute_difference_in_changes_between_members_as_percent_of_their_mean_size": 18.1}, "LDA against r²SCAN+rVV10": {"on_each_member's_sign": {"agree": 2, "disagree": 0}, "on_each_pair's_order": {"agree": 1, "disagree": 0}, "mean_difference": -33.1, "mean_absolute_difference_as_percent_of_the_mean_size": 48.3, "mean_absolute_difference_in_changes_between_members_as_percent_of_their_mean_size": 20.4}, "HSE06 against r²SCAN+rVV10": {"on_each_member's_sign": {"agree": 2, "disagree": 0}, "on_each_pair's_order": {"agree": 1, "disagree": 0}, "mean_difference": -0.75, "mean_absolute_difference_as_percent_of_the_mean_size": 1.1, "mean_absolute_difference_in_changes_between_members_as_percent_of_their_mean_size": 5.7}}}, {"quantity": "the barrier on the lowest free path found, in meV per formula unit", "methods_and_checks": ["DFT, from structures that the learned potential PET-MAD proposed. Each semilocal functional has its own relaxations, and any other method is a single point on those of r²SCAN+rVV10. A barrier is its top over the starting state, so it leaves out the larger climb from any lower structure on the way. On a free path the rows of atoms needn't reverse in step, so its barrier depends on the cell's size. The main method is r²SCAN+rVV10. The other methods have only the saddle that is highest in the main one. Barriers have no measured values. The nearest checks against measurements follow, for r²SCAN+rVV10. The steepest slope of a uniform reversal's energy against its polarisation, in stress-free cells, against alloy films' coercive fields: 4.0 times as large on 9 values (mark 50%). This missed our marks. In clamped AlScN it's 6 times. Films switch by nuclei and moving walls. That slope's relative changes, against those of coercive fields: the changes are 39% off; 12 of 14 go the right way. This met our marks."], "members": [{"member": "n = 0 (Al32Sc16N48)", "r²SCAN+rVV10": 60.0, "r²SCAN": 58.1, "PBEsol": 56.9, "HSE06": 56.9}, {"member": "n = 1 (Al31Sc16N47)", "note": "Its own record lists a doubt. In LDA no saddle was found near the free path's top, so it has no value there.", "r²SCAN+rVV10": 45.7, "r²SCAN": 43.6, "HSE06": 42.1}, {"member": "n = 2 (Al30Sc16N46)", "note": "No value, for a reason that its own record gives."}]}, {"quantity": "the polarisation that reverses by the layered hexagonal structure, in μC/cm²", "methods_and_checks": ["DFT, from structures that the learned potential PET-MAD proposed. Each semilocal functional has its own relaxations, and any other method is a single point on those of r²SCAN+rVV10. The nearest checks against measurements follow, for r²SCAN+rVV10. The polarisation, against the remanent one of AlScN, AlBN, AlYN, AlGdN, GaScN and ZnMgO films: 7% off on 15 values (mark 10%); the changes are 37% off; 6 of 6 go the right way. This met our marks."], "members": [{"member": "n = 0 (Al32Sc16N48)", "r²SCAN+rVV10": 110.5, "r²SCAN": 111.3, "PBEsol": 108.4, "LDA": 108.6}, {"member": "n = 1 (Al31Sc16N47)", "r²SCAN+rVV10": 97.2, "r²SCAN": 98.3, "PBEsol": 94.5, "LDA": 93.9}, {"member": "n = 2 (Al30Sc16N46)", "note": "No value, as the reversed state had 2 of its 24 columns turn back."}], "agreement": {"margin": 0.3, "all methods": {"on_each_member's_sign": {"agree": 2, "disagree": 0}, "on_each_pair's_order": {"agree": 1, "disagree": 0}}, "r²SCAN against r²SCAN+rVV10": {"on_each_member's_sign": {"agree": 2, "disagree": 0}, "on_each_pair's_order": {"agree": 1, "disagree": 0}, "mean_difference": 0.95, "mean_absolute_difference_as_percent_of_the_mean_size": 0.9, "mean_absolute_difference_in_changes_between_members_as_percent_of_their_mean_size": 2.3}, "PBEsol against r²SCAN+rVV10": {"on_each_member's_sign": {"agree": 2, "disagree": 0}, "on_each_pair's_order": {"agree": 1, "disagree": 0}, "mean_difference": -2.4, "mean_absolute_difference_as_percent_of_the_mean_size": 2.3, "mean_absolute_difference_in_changes_between_members_as_percent_of_their_mean_size": 4.5}, "LDA against r²SCAN+rVV10": {"on_each_member's_sign": {"agree": 2, "disagree": 0}, "on_each_pair's_order": {"agree": 1, "disagree": 0}, "mean_difference": -2.6, "mean_absolute_difference_as_percent_of_the_mean_size": 2.5, "mean_absolute_difference_in_changes_between_members_as_percent_of_their_mean_size": 10.5}}}]}